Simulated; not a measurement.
{"formula": "Sc5RuZn4", "space_group": "P4/mmm", "property": "Bader charges", "method": {"name": "r²SCAN, with Bader's analysis of the density", "program": "our DFT code", "known_error": "In our tests on over 100 crystals, our DFT code's and VASP's mean charges of an element differed by 0.01 e in the median, and by about 0.3 e at most, in perchlorates, where our DFT code's match a calculation with all the electrons."}, "notes": ["Sites are numbered by element in the order of the structure's list, and are given only where an element's atoms differ by 0.05 e or more.", "A Bader charge is not an oxidation state: in a salt it's usually smaller, and in an alloy it also counts how the atoms share the space.", "Our own script averages the atoms' charges, and gives any maximum of the density on a bond between two like atoms of a non-metal or metalloid to those atoms.", "Electrons between the atoms, as in an electride, count as an atom's unless the density has a maximum there."], "values": {"mean_charges_e": {"Sc": 1.47, "Ru": -1.85, "Zn": -1.37}, "charges_of_unlike_sites_e": {"Zn1": -1.44, "Zn2": -1.3}, "mean_basin_volumes_Å3": {"Sc": 11.8, "Ru": 25.2, "Zn": 24.1}}, "structure": {"cell": {"a": 3.298, "c": 16.595}, "sites": [["Sc", "1a", 0, 0, 0], ["Sc", "2g", 0, 0, 0.2033], ["Sc", "2g", 0, 0, 0.4093], ["Ru", "1d", 0.5, 0.5, 0.5], ["Zn", "2h", 0.5, 0.5, 0.1007], ["Zn", "2h", 0.5, 0.5, 0.3051]], "relaxed_in": "r²SCAN", "starting_structure": "a calculated one from the Open Quantum Materials Database"}, "ground_state": {"method": "r²SCAN", "program": "our DFT code", "energy_above_hull_meV_per_atom": 3, "magnetic_order": "none"}, "run_times": {"this_property": ["Our DFT code, r²SCAN single point with Bader charges (10 atoms, 484 k-points): 26 s on 4 vCPUs (AMD EPYC)."]}}